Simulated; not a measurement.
{"formula": "C5H8N4O6", "space_group": "P-1", "property": "electric field gradients and quadrupole couplings", "method": {"name": "r²SCAN+rVV10", "program": "dft", "known_error": "In our tests on 74 crystals, 83 quadrupole couplings of various elements lay typically 10% from the measured ones, and within 25% four times in five, though small ones can be far off."}, "notes": ["The gradients are for atoms at rest. Vzz is the tensor's principal value of largest size. A coupling is the size of eQVzz/h, for the isotope's tabulated quadrupole moment Q (Stone, IAEA, INDC(NDS)-0833, 2021). A site's number counts its element's sites in the structure's order.", "Our tests had no ²H, and no ¹⁴N in a molecule. Where water or a CH₃, NH₃ or NH₄ group turns, a measured coupling is an average, and can be far smaller.", "The remaining notes are on the crystal's structure and ground state.", "In a crystal of molecules, the gap in r²SCAN+rVV10 was typically 35 to 45% narrower than by G₀W₀ in our tests."], "caution": "Some of these results are doubtful; see the notes after them.", "structure": {"cell": {"a": 4.993, "b": 7.546, "c": 11.659, "alpha": 97.31, "beta": 98.15, "gamma": 106.15}, "sites": [["C", "2i", 0.013, 0.1104, 0.2131], ["C", "2i", 0.036, 0.9279, 0.1746], ["C", "2i", 0.1543, 0.1941, 0.9337], ["C", "2i", 0.3946, 0.1482, 0.3695], ["C", "2i", 0.4106, 0.9733, 0.3275], ["H", "2i", 0.189, 0.3451, 0.3446], ["H", "2i", 0.1708, 0.6852, 0.8028], ["H", "2i", 0.2291, 0.4291, 0.0385], ["H", "2i", 0.276, 0.6422, 0.1803], ["H", "2i", 0.3101, 0.8893, 0.9119], ["H", "2i", 0.4335, 0.0835, 0.629], ["H", "2i", 0.5048, 0.5404, 0.2163], ["H", "2i", 0.467, 0.7588, 0.5531], ["O", "2i", 0.0522, 0.2465, 0.5596], ["O", "2i", 0.1195, 0.3588, 0.9555], ["O", "2i", 0.1988, 0.5634, 0.416], ["O", "2i", 0.2176, 0.4996, 0.6921], ["O", "2i", 0.3223, 0.1378, 0.9955], ["O", "2i", 0.3289, 0.5268, 0.1625], ["N", "2i", 0.0244, 0.3918, 0.6109], ["N", "2i", 0.1702, 0.8156, 0.8385], ["N", "2i", 0.1984, 0.2115, 0.312], ["N", "2i", 0.2306, 0.867, 0.2313]], "relaxed_in": "r²SCAN+rVV10", "starting_structure": "a measured one from the Crystallography Open Database"}, "values": {"sites": {"C1": {"Vzz_1e21_V_per_m2": -2.45, "asymmetry": 0.97}, "C2": {"Vzz_1e21_V_per_m2": 1.11, "asymmetry": 0.92}, "C3": {"Vzz_1e21_V_per_m2": 3.31, "asymmetry": 0.58}, "C4": {"Vzz_1e21_V_per_m2": -4.09, "asymmetry": 0.85}, "C5": {"Vzz_1e21_V_per_m2": -2.12, "asymmetry": 0.62}, "H1": {"Vzz_1e21_V_per_m2": 2.21, "asymmetry": 0.23, "isotope": "2H", "quadrupole_coupling_size_MHz": 0.153, "highest_NQR_line_MHz": 0.123}, "H2": {"Vzz_1e21_V_per_m2": 3.11, "asymmetry": 0.2, "isotope": "2H", "quadrupole_coupling_size_MHz": 0.215, "highest_NQR_line_MHz": 0.172}, "H3": {"Vzz_1e21_V_per_m2": 1.72, "asymmetry": 0.19, "isotope": "2H", "quadrupole_coupling_size_MHz": 0.119, "highest_NQR_line_MHz": 0.095}, "H4": {"Vzz_1e21_V_per_m2": 3.23, "asymmetry": 0.13, "isotope": "2H", "quadrupole_coupling_size_MHz": 0.223, "highest_NQR_line_MHz": 0.175}, "H5": {"Vzz_1e21_V_per_m2": 3.37, "asymmetry": 0.12, "isotope": "2H", "quadrupole_coupling_size_MHz": 0.233, "highest_NQR_line_MHz": 0.181}, "H6": {"Vzz_1e21_V_per_m2": 2.74, "asymmetry": 0.09, "isotope": "2H", "quadrupole_coupling_size_MHz": 0.189, "highest_NQR_line_MHz": 0.146}, "H7": {"Vzz_1e21_V_per_m2": 3.58, "asymmetry": 0.13, "isotope": "2H", "quadrupole_coupling_size_MHz": 0.247, "highest_NQR_line_MHz": 0.194}, "H8": {"Vzz_1e21_V_per_m2": 2.5, "asymmetry": 0.08, "isotope": "2H", "quadrupole_coupling_size_MHz": 0.173, "highest_NQR_line_MHz": 0.133}, "O1": {"Vzz_1e21_V_per_m2": 20.8, "asymmetry": 0.99, "isotope": "17O", "quadrupole_coupling_size_MHz": 12.9, "highest_NQR_line_MHz": 3.41}, "O2": {"Vzz_1e21_V_per_m2": 12.2, "asymmetry": 0.2, "isotope": "17O", "quadrupole_coupling_size_MHz": 7.55, "highest_NQR_line_MHz": 2.25}, "O3": {"Vzz_1e21_V_per_m2": 21.7, "asymmetry": 0.7, "isotope": "17O", "quadrupole_coupling_size_MHz": 13.4, "highest_NQR_line_MHz": 3.73}, "O4": {"Vzz_1e21_V_per_m2": 21.9, "asymmetry": 0.69, "isotope": "17O", "quadrupole_coupling_size_MHz": 13.6, "highest_NQR_line_MHz": 3.77}, "O5": {"Vzz_1e21_V_per_m2": -14.8, "asymmetry": 0.18, "isotope": "17O", "quadrupole_coupling_size_MHz": 9.13, "highest_NQR_line_MHz": 2.72}, "O6": {"Vzz_1e21_V_per_m2": -13.5, "asymmetry": 0.69, "isotope": "17O", "quadrupole_coupling_size_MHz": 8.37, "highest_NQR_line_MHz": 2.33}, "N1": {"Vzz_1e21_V_per_m2": 0.58, "asymmetry": 0.38, "Vzz_axis": "at 81° to its shortest bond (to O)", "isotope": "14N", "quadrupole_coupling_size_MHz": 0.285, "highest_NQR_line_MHz": 0.241}, "N2": {"Vzz_1e21_V_per_m2": -5.88, "asymmetry": 0.62, "Vzz_axis": "at 89° to the line to its nearest atom, an H", "isotope": "14N", "quadrupole_coupling_size_MHz": 2.91, "highest_NQR_line_MHz": 2.63}, "N3": {"Vzz_1e21_V_per_m2": 3.18, "asymmetry": 0.62, "Vzz_axis": "at 81° to the line to its nearest atom, an H", "isotope": "14N", "quadrupole_coupling_size_MHz": 1.57, "highest_NQR_line_MHz": 1.42}, "N4": {"Vzz_1e21_V_per_m2": -10.5, "asymmetry": 0.49, "Vzz_axis": "at 62° to its shortest bond (to C)", "isotope": "14N", "quadrupole_coupling_size_MHz": 5.19, "highest_NQR_line_MHz": 4.53}}}, "ground_state": {"method": "r²SCAN+rVV10", "program": "dft", "energy_above_hull_meV_per_atom": 311, "magnetic_order": "none"}, "notes_on_the_results": {"notes": ["By Löwdin's projections, N2's p orbital along the axis of Vzz holds 1.59 electrons, and the two across it 1.30 each on average; N3's p orbital along the axis of Vzz holds 1.18 electrons, and the two across it 1.38 each on average; N4's p orbital along the axis of Vzz holds 1.59 electrons, and the two across it 1.12 each on average. These counts move charge from anions to cations, so they compare only between sites with like neighbours, and to about 0.03 electron. In our tests such counts followed large changes of a gradient, but not always those of about 10%.", "Where the asymmetry is near 1, Vzz's sign and axis say little.", "The remaining notes are on the crystal's structure and ground state.", "Its volume ends 7% smaller than in the measured structure from which it began. The calculation leaves out thermal and zero-point expansion."]}, "run_times": {"this_property": ["r²SCAN+rVV10 single point with electric field gradients (46 atoms, 112 k-points): 17 s on 16 vCPUs (AMD EPYC).", "r²SCAN+rVV10 single point (46 atoms, 112 k-points): 28 s on 16 vCPUs (AMD EPYC).", "Together these used 12 vCPU-minutes."]}}